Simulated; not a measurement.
{"formula": "TiNb3O6", "space_group": "R-3", "property": "electric field gradients and quadrupole couplings", "method": {"name": "r²SCAN+U (U = 1.4 eV on Ti)", "program": "dft", "known_error": "In our tests on 74 crystals, none a known magnet or with a U, 83 quadrupole couplings lay typically 10% from the measured ones, but small ones can be far off, and in four salts with nearly degenerate d orbitals Fe's Mössbauer splittings were mostly 1.6 to 3 times too large."}, "notes": ["The gradients are for atoms at rest. Vzz is the tensor's principal value of largest size. A coupling is the size of eQVzz/h, for the isotope's tabulated quadrupole moment Q (Stone, IAEA, INDC(NDS)-0833, 2021). A site's number counts its element's sites in the structure's order.", "The remaining notes are on the crystal's structure and ground state.", "In our tests on oxides, the gap in r²SCAN with a U missed measured ones by 0.5 eV on average, and was about as often too wide as too narrow."], "caution": "Some of these results are doubtful; see the notes after them.", "structure": {"cell": {"a": 7.933, "c": 14.421}, "sites": [["Ti", "6c", 0, 0, 0.2266], ["Nb", "18f", 0.0215, 0.2169, 0.4223], ["O", "18f", 0.0271, 0.2063, 0.6732], ["O", "18f", 0.0768, 0.2377, 0.1666]], "relaxed_in": "r²SCAN+U (U = 1.4 eV on Ti)", "starting_structure": "a calculated one from the Materials Project"}, "values": {"sites": {"Ti": {"Vzz_1e21_V_per_m2": 1.57, "asymmetry": 0.0, "isotope": "49Ti", "quadrupole_coupling_size_MHz": 9.38, "highest_NQR_line_MHz": 2.01}, "Nb": {"Vzz_1e21_V_per_m2": 6.77, "asymmetry": 0.93, "Vzz_axis": "at right angles to c", "isotope": "93Nb", "quadrupole_coupling_size_MHz": 52.4, "highest_NQR_line_MHz": 8.1}, "O1": {"Vzz_1e21_V_per_m2": -1.23, "asymmetry": 0.98, "isotope": "17O", "quadrupole_coupling_size_MHz": 0.764, "highest_NQR_line_MHz": 0.203}, "O2": {"Vzz_1e21_V_per_m2": 1.21, "asymmetry": 0.53, "isotope": "17O", "quadrupole_coupling_size_MHz": 0.748, "highest_NQR_line_MHz": 0.214}}}, "ground_state": {"method": "r²SCAN+U", "program": "dft", "energy_above_hull_meV_per_atom": 0, "magnetic_order": "none"}, "notes_on_the_results": {"notes": ["By Löwdin's projections, Nb's d orbitals hold 3.62 electrons, and dxy + dx²−y² − (dxz + dyz)/2 − dz² is +0.37, with z along the axis of Vzz. These counts move charge from anions to cations, so they compare only between sites with like neighbours, and to about 0.03 electron. A positive imbalance makes Vzz more positive, but uneven p orbitals, which aren't counted, often outweigh it.", "Where the asymmetry is near 1, Vzz's sign and axis say little."]}, "run_times": {"this_property": ["r²SCAN+U single point with electric field gradients (20 atoms, 162 k-points): 6 s on 16 vCPUs (AMD EPYC).", "r²SCAN+U single point (20 atoms, 162 k-points): 14 s on 16 vCPUs (Intel Xeon).", "Together these used 5.3 vCPU-minutes."]}}